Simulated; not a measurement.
{"formula": "Sr2Rh4Sn3Bi", "space_group": "P-4m2", "property": "Mössbauer parameters", "of": {"nucleus": "119Sn"}, "method": {"name": "r²SCAN", "program": "dft", "known_error": "In our tests its isomer shifts missed 27 measured ones by 0.12 mm/s on average, and its splittings were typically a quarter off, and too large for tin(II)."}, "notes": ["The parameters are for atoms at rest. Velocities are for the γ ray of 23.87 keV. The splitting has the sign of eQVzz, for the excited level's tabulated quadrupole moment Q of −132 mb (Stone, IAEA, INDC(NDS)-0833, 2021). A site's number counts its element's sites in the structure's order.", "The isomer shift is against CaSnO₃ or SnO₂, from the density at the nucleus by a straight line that is fitted to the measured shifts of 27 sites. How well it ranks similar crystals hasn't been tested.", "Spin–orbit coupling is left out, which can move the gradients at and beside Sn and Bi. In our tests it moved some heavy elements' by next to nothing, and Bi's in Bi₂Se₃ by over half."], "values": {"sites": {"Sn1": {"isomer_shift_mm_per_s": 1.85, "quadrupole_splitting_mm_per_s": 0.96, "Vzz_1e21_V_per_m2": -11.6, "asymmetry": 0, "Vzz_axis": "along c"}, "Sn2": {"isomer_shift_mm_per_s": 1.72, "quadrupole_splitting_mm_per_s": 0.66, "Vzz_1e21_V_per_m2": -7.97, "asymmetry": 0.07, "Vzz_axis": "along c (towards a neighbouring Rh)"}}, "mean_isomer_shift_mm_per_s": 1.76}, "structure": {"cell": {"a": 4.605, "c": 10.695}, "sites": [["Sr", "2g", 0, 0.5, 0.2425], ["Rh", "1a", 0, 0, 0], ["Rh", "1b", 0.5, 0.5, 0], ["Rh", "2g", 0, 0.5, 0.6323], ["Sn", "1c", 0.5, 0.5, 0.5], ["Sn", "2g", 0, 0.5, 0.8777], ["Bi", "1d", 0, 0, 0.5]], "relaxed_in": "r²SCAN", "starting_structure": "a calculated one from the Alexandria database"}, "ground_state": {"method": "r²SCAN", "program": "dft", "energy_above_hull_meV_per_atom": 52, "magnetic_order": "none"}, "notes_on_the_results": {"notes": ["By Löwdin's projections, Sn1's valence shell holds 1.38 s and 2.63 p electrons, of which the p orbital along the axis of Vzz holds 1.01 electrons, and the two across it 0.81 each on average; Sn2's valence shell holds 1.32 s and 2.73 p electrons, of which the p orbital along the axis of Vzz holds 0.96 electrons, and the two across it 0.88 each on average. These counts move charge from anions to cations, so they compare only between sites with like neighbours, and to about 0.03 electron. In our tests an imbalance of under 0.2 electron followed the gradient poorly. In a few test crystals an s electron was worth about +3.6 mm/s of shift, and a p electron −0.4."]}, "run_times": {"this_property": ["r²SCAN single point with electric field gradients (10 atoms, 1,690 k-points): 29 s on 16 vCPUs (AMD EPYC).", "r²SCAN single point with electric field gradients (10 atoms, 784 k-points): 40 s on 4 vCPUs (AMD EPYC).", "r²SCAN single point (10 atoms, 384 k-points): 46 s on 4 vCPUs (AMD EPYC).", "Together these used 13 vCPU-minutes."]}}